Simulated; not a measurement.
{"formula": "NiNpMoO6", "space_group": "P-31c", "property": "magnetic ground state among collinear orders", "method": {"name": "r²SCAN+U (U = 2.4 eV on Ni, 1 eV on Np and 2.7 eV on Mo)", "program": "dft", "known_error": "On oxides and halides with a U in our tests, it told rightly whether a magnet has a net moment or is an antiferromagnet in 158 of 184, missed measured ordered moments by 0.3 μB on average, and gave an order to 10 of 11 that really have none."}, "notes": ["The moments are spins alone, and a site's is that within a sphere whose radius is about 0.4 of its atom's shortest bond. That holds only a third to three quarters of a 4d or 5d ion's spin.", "The values with spin–orbit coupling rest on a further run, with no atom moved and the spins started along c. All the others leave it out. A small change in an actinide's spin doesn't show that the coupling matters little.", "The moments on neptunium are the spins alone, without the orbital moment, which opposes the spin and is usually as large or larger. The real moments on neptunium, and their order, may be quite different, or they may vanish.", "The gap in r²SCAN+U may be too narrow, but a U on Mo or W can also open a gap in a crystal that is really a metal."], "caution": "Some of these results are doubtful; see the notes after them.", "structure": {"cell": {"a": 5.143, "c": 9.135}, "sites": [["Ni", "2c", "1/3", "2/3", 0.25], ["Np", "2d", "2/3", "1/3", 0.25], ["Mo", "2b", 0, 0, 0], ["O", "12i", -0.0037, 0.3218, 0.627]], "relaxed_in": "r²SCAN+U (U = 2.4 eV on Ni, 1 eV on Np and 2.7 eV on Mo)", "starting_structure": "a calculated one from the Alexandria database"}, "values": {"magnetic_order": "ferrimagnetic", "kind_of_order_is_decided_in_this_method": true, "net_moment_μB_per_formula_unit": 1.0, "magnetisation_T": 0.11, "site_moments_μB": {"Ni": -1.65, "Np": 1.38, "Mo": 1.04, "O": -0.12}, "with_spin_orbit": {"sizes_of_spin_moments_μB": {"Ni": 1.65, "Np": 1.27, "Mo": 1.04}, "net_spin_moment_μB_per_formula_unit": 0.93}, "without_it_on_the_same_k_points": {"sizes_of_spin_moments_μB": {"Ni": 1.65, "Np": 1.38, "Mo": 1.04}, "net_spin_moment_μB_per_formula_unit": 1.0}, "list_of_orders": [{"order": "the ground state's order (spins opposed in all of the Ni–Np pairs at 2.98 Å, all of the Mo–Ni pairs at 3.75 Å, none of the Mo–Np pairs at 3.75 Å and none of the Mo–Mo pairs at 4.56 Å)", "energy_meV_per_magnetic_atom": -52}, {"order": "spins opposed in half of the Ni–Np pairs at 2.98 Å, half of the Mo–Ni pairs at 3.75 Å, none of the Mo–Np pairs at 3.75 Å and none of the Mo–Mo pairs at 4.56 Å", "energy_meV_per_magnetic_atom": -26}, {"order": "spins opposed in half of the Ni–Np pairs at 2.98 Å, all of the Mo–Ni pairs at 3.75 Å, half of the Mo–Np pairs at 3.75 Å and none of the Mo–Mo pairs at 4.56 Å (0.8 to 1.4 μB on Np)", "energy_meV_per_magnetic_atom": -16.8}, {"order": "parallel spins", "energy_meV_per_magnetic_atom": 0}, {"order": "Mo opposed to Ni and Np (spins opposed in none of the Ni–Np pairs at 2.98 Å, all of the Mo–Ni pairs at 3.75 Å, all of the Mo–Np pairs at 3.75 Å and none of the Mo–Mo pairs at 4.56 Å) (0.8 μB on Np)", "energy_meV_per_magnetic_atom": 18.3}, {"order": "Ni and Mo opposed to Np (spins opposed in all of the Ni–Np pairs at 2.98 Å, none of the Mo–Ni pairs at 3.75 Å, all of the Mo–Np pairs at 3.75 Å and none of the Mo–Mo pairs at 4.56 Å) (0.8 μB on Np)", "energy_meV_per_magnetic_atom": 63}]}, "ground_state": {"method": "r²SCAN+U", "program": "dft", "energy_above_hull_meV_per_atom": 190}, "notes_on_the_results": {"notes": ["By their coarse meshes of k-points, the list's energies can be several meV off.", "Spins are opposed in all of the Ni–Np pairs at 2.97 Å and in all of the Mo–Ni pairs at 3.75 Å.", "This is the lowest state found from 23 collinear starts. The list's distances and energies, per Ni or Np or Mo atom, are from rougher runs with fewer k-points, on the structure relaxed from parallel spins. With the two compared states relaxed and with the full k-points, this state lies 53 meV per Ni or Np or Mo atom below parallel spins. The list leaves out further states, from −9.4 up.", "The electrons with a U may settle in several states, and this is the lowest that a search found in this cell."]}}